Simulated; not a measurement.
{"title": "HF breaking the Si–N back bond of (*N)₂SiF₂, on amorphous Si₃N₄ with 4.3 NH₂ and 4.3 NH per nm² (after 1 HF), at site 1", "sort": "cleavage of a back bond", "process": "chemical etching, by neutral molecules or atoms in a vacuum, with no ions, light or solvent", "equation": "(*N)₂SiF₂ + HF(g) → (*N)SiF₃ + *NH", "notation": "A star marks an atom that is bound to the rest of the solid, a dot a dangling bond, and (g) one molecule or atom in the gas.", "surface": "amorphous Si₃N₄ with 4.3 NH₂ and 4.3 NH per nm². On the reacting Si atom, F took the place of NH₂. The surface had already been through (*N)₃SiF + HF(g) → (*N)₂SiF₂ + *NH. Each earlier step gave the lowest such product that a search found, whatever its barrier. The values are those of this slab's site 1 alone, and a glass's other sites can differ widely, even with the same formula.", "molecules": ["HF, hydrogen fluoride"], "series": [{"series": "A molecule breaks one of a surface atom's bonds (the proton's relay: none; the surface: amorphous Si₃N₄ with 4.3 NH₂ and 4.3 NH per nm²; the site: 1; the bond: to *N (a back bond); the atom's end groups: F₂; the atom's bonds to the solid: 2; the earlier steps: 1 × HF)", "what_changes": "the etchant", "here": "HF"}, {"series": "A molecule breaks one of a surface atom's bonds (the etchant: HF; the surface: amorphous Si₃N₄ with 4.3 NH₂ and 4.3 NH per nm²; the site: 1; the bond: to *N (a back bond); the atom's end groups: F₂; the atom's bonds to the solid: 2; the earlier steps: 1 × HF)", "what_changes": "the proton's relay", "here": "none"}, {"series": "A molecule breaks one of a surface atom's bonds (the etchant: HF; the proton's relay: none; the atom's end groups: F₂; the atom's bonds to the solid: 2; the earlier steps: 1 × HF; the kind of bond: one to the solid)", "what_changes": "the surface and its site, and where an atom has unlike bonds the one that breaks", "here": "amorphous Si₃N₄ with 4.3 NH₂ and 4.3 NH per nm²; site 1; (*N)₂SiF₂; bond to *N (a back bond)"}, {"series": "A molecule breaks one of a surface atom's bonds (the etchant: HF; the proton's relay: none; the surface: amorphous Si₃N₄ with 4.3 NH₂ and 4.3 NH per nm²; the site: 1; the atom's end groups at first: F; the kind of bond: one to the solid; the earlier steps' gas: HF)", "what_changes": "the number of earlier steps on that atom", "here": "1, (*N)₂SiF₂, bond to *N (a back bond)"}], "method": {"slab": "The slab was cut from a glass that learned NEP potentials quenched from the melt, and that r²SCAN+rVV10 relaxed to zero stress. Its lower part is held, and the cut bonds there are capped with H. The learned PET-MAD-S 1.6 annealed both the glass and the slab's top, and r²SCAN+rVV10 then chose among several forms. For this record DFT relaxed all but the 39 held atoms of the slab's 105 (Si₃₁N₄₅H₂₇F₂), in a periodic cell of 10.73 by 10.87 Å at 87° (1.16 nm²) that is 22.5 Å high. The cell's sides and the held atoms' places were set beforehand, with our DFT code, another plane-wave PAW code.", "dft": "Plane-wave PAW DFT in VASP 6.6.1, with a cutoff of 500 eV, the Γ point alone, Gaussian smearing of 0.01 eV and a dipole correction. Each gas is one molecule in a box, at the same cutoff. The PAW datasets are VASP's F_GW_new, H_GW, N_GW_new and Si, whose projectors are applied in real space on slabs. Structures were converged on r²SCAN+rVV10's own forces, to 0.03 eV/Å unless a doubt says otherwise, by our optimiser, in which a learned potential only chooses the next point. Each energy is then a single point from a fresh start, with its total moment held at a whole number. Where a closed shell on a slab had orbitals that polarise easily, or a narrow gap, a start with opposed moments was tried too, and a triplet if that won, if the gap was narrow or, in r²SCAN+rVV10, if one atom had filled and empty levels close together. A molecule with a small gap was tried at other total moments. Other methods began from r²SCAN+rVV10's moments, and on a slab kept an open shell's total. The lowest state is given, and that search can miss a lower one. The values in HSE06-D3(BJ), rev-vdW-DF2 and RPBE are such single points on r²SCAN+rVV10's structures, and not those methods' own minima or saddles. RPBE has no dispersion term, so can put a state that dispersion binds, as it does a large adsorbed molecule, far too high. Short launches in RPBE start each run, seed its spins, and print the charges of r²SCAN+rVV10's orbitals, which they then hold still. Their energies and forces, of which VASP can warn, aren't used. HSE06's exact exchange is on VASP's coarser grid (PRECFOCK = Fast), which by an estimate puts about 1% of such cases off by 0.02 to 0.05 eV, or over 10% of a small value.", "search": "Paths were searched with the potential PET-MAD (PET-MAD-S 1.6, learned from r²SCAN without spin), with D3(BJ) added. From 2 choices of reacting atoms it relaxed 154 poses with the bonds half made, tried to climb from 4 of them to saddles, and drove the bonds from 16 other starts, and found 19 paths, repeats included. 4 of the lowest paths were then tried in DFT. The record gives one that runs downhill from the gas if there is one, and otherwise the lowest, preferring those without side reactions. Each saddle has a negative curvature in DFT, and was followed down on both sides. A lower path, or another reaction altogether, may exist. Any barrier between the gas and the path's start wasn't searched for in DFT. Beside those counts, a second search from 22 new starts, with another learned potential, offered DFT two further paths. The lowest product was also sought by a second search, from new starts. Adsorbed forms were then sought again, by 114 relaxations on PET-MAD, this time also keeping those in which a proton passes to a base. Some began on the nearby NH₂ groups, which was only tried for hydrogen halides. DFT relaxed none of the new forms. DFT also relaxed an adsorbed form that an earlier search had met on this surface, for this step or another. That gave the adsorbed complex.", "zero_point_terms": "They are harmonic, from the vibrations of 9 atoms at and around the reacting bonds, with all the others held. DFT's are from central differences of 0.03 Å, which soften the turning of an X–H, so that a free H₂'s or HF's reads up to about 200i cm⁻¹. "}, "known_errors": ["Where 17 saddles from the same search were set against experiments, mostly for small molecules on silicon and metals, r²SCAN+rVV10's energy from the gas was off by 0.38 eV on average (70% of their mean size), and too low in 16. Against seven measured activation energies of eliminations from silanes, halodisilanes and germanes in the gas, r²SCAN+rVV10 with zero-point terms was off by 0.18 eV on average (8%), and missed our mark on the changes between like reactions (0.28 eV off, or about 100% of their mean size). On those molecules ωB97M-V (7%) and CCSD(T) (5%) met our marks. The highest step of one atom's removal didn't predict the measured activation energies of eight whole etches of Si and SiO₂, and missed our mark. Three of those, all by halogens or their atoms, had a stage for which no path to a stable product was found, and the other five were off by 0.8 eV on average (about 80%). These checks, and any counts of repeated searches, are from calculations in our DFT code, another code. The quickest 26 of 28 steps that were searched afresh in both codes had the same sort of outcome, though in one a search found only a part of the path. Their r²SCAN+rVV10 barriers and other energies differed by a mean 0.018 eV (under 2%), and by at most 0.05 eV but for two reaction energies (0.13 and 0.28 eV), whose searches probably found different products. The other 2 weren't compared.", "In a random 44 steps with a whole barrier, a harder search from another seed moved that by a mean 0.04 eV (3%), and lowered no highest saddle by over 0.05 eV, but in two it found only a barrier 0.3 or 0.5 eV (5 or 48%) higher. Of eight with a partial or stray path, it lowered one by 1.05 eV (75% of those barriers' mean). Of 11 with no barrier, it gave a saddle in one. ", "Energies are electronic ones, extrapolated to no smearing, with no zero-point, thermal or entropy terms and no spin–orbit coupling. They hold for this slab and coverage, and the slab's size wasn't varied for this case.", "A lower adsorbed form may still lie nearby. ", "A surface that earlier steps prepared may not be in its lowest form. "], "doubts": ["This is one patch of 1.2 nm² of one glass, whose sites differ from each other and from other patches'. Its top has tetrahedra that share an edge, which may be unusually reactive."], "reacting_bonds": {"mechanism_searched": "The reacting Si atom gains F, and the N atom from which it parts gains H.", "site_and_mechanism": "directly", "bonds_to_form": ["Si71–F106", "N70–H107"], "bonds_to_break": ["F106–H107", "Si71–N70"]}, "outcome": "One saddle was found on the path.", "values": [{"quantity": "barrier", "definition": "The energy of the saddle less that of the adsorbed complex. The path itself starts 0.24 eV above the latter, and no barrier between those two was calculated.", "eV": {"r²SCAN+rVV10": 1.38, "HSE06-D3(BJ)": 1.44, "rev-vdW-DF2": 1.32, "RPBE": 1.36}, "agreement": "The slab's 3 methods with dispersion span 0.12 eV, or 9% of r²SCAN+rVV10's value.", "zero_point_term_to_add_eV": {"r²SCAN+rVV10": -0.06}}, {"quantity": "saddle's energy from the gas", "definition": "The energy of the saddle less that of the reactants apart. It's negative where the saddle lies below the gas's level.", "eV": {"r²SCAN+rVV10": 0.55, "HSE06-D3(BJ)": 0.68, "rev-vdW-DF2": 0.56, "RPBE": 0.95}, "agreement": "The slab's 3 methods with dispersion agree on the sign, and span 0.13 eV, or 24% of r²SCAN+rVV10's value. RPBE, without dispersion, has the same sign as r²SCAN+rVV10.", "zero_point_term_to_add_eV": {"r²SCAN+rVV10": 0.0}}, {"quantity": "reverse barrier", "definition": "The energy of the saddle less that of the path's end.", "eV": {"r²SCAN+rVV10": 1.62, "HSE06-D3(BJ)": 1.64, "rev-vdW-DF2": 1.47, "RPBE": 1.6}, "agreement": "The slab's 3 methods with dispersion span 0.17 eV, or 10% of r²SCAN+rVV10's value.", "zero_point_term_to_add_eV": {"r²SCAN+rVV10": -0.1}}, {"quantity": "adsorption energy", "definition": "The energy of the adsorbed complex less that of the reactants apart. It's negative where the gas binds, before it reacts. Only places near the reacting sites were searched.", "eV": {"r²SCAN+rVV10": -0.83, "HSE06-D3(BJ)": -0.76, "rev-vdW-DF2": -0.76, "RPBE": -0.4}, "agreement": "The slab's 3 methods with dispersion agree on the sign, and span 0.07 eV, or 8% of r²SCAN+rVV10's value. RPBE, without dispersion, has the same sign as r²SCAN+rVV10.", "zero_point_term_to_add_eV": {"r²SCAN+rVV10": 0.07}}, {"quantity": "reaction energy", "definition": "The energy of the path's end less that of the reactants apart. It's negative where the step releases energy. The product is the minimum in which this path ends, and may not be the lowest.", "eV": {"r²SCAN+rVV10": -1.07, "HSE06-D3(BJ)": -0.96, "rev-vdW-DF2": -0.91, "RPBE": -0.64}, "agreement": "The slab's 3 methods with dispersion agree on the sign, and span 0.16 eV, or 15% of r²SCAN+rVV10's value. RPBE, without dispersion, has the same sign as r²SCAN+rVV10.", "zero_point_term_to_add_eV": {"r²SCAN+rVV10": 0.11}}, {"quantity": "reaction energy to the lowest product found", "definition": "The same equation's energy, to the lowest product of a separate search over sites and conformers, which a learned potential proposed and DFT relaxed. No path to that product was calculated. This case's series take this value. Its route or site: directly. In it N66 is bonded to H107, Si63 and Si51; Si71 is bonded to F104, F103, F106 and N70; F106 is bonded to Si71; H107 is bonded to N66.", "eV": {"r²SCAN+rVV10": -1.49, "HSE06-D3(BJ)": -1.39, "rev-vdW-DF2": -1.33, "RPBE": -1.25}, "agreement": "The slab's 3 methods with dispersion agree on the sign, and span 0.16 eV, or 11% of r²SCAN+rVV10's value. RPBE, without dispersion, has the same sign as r²SCAN+rVV10."}], "rate_constants": {"about": "log₁₀ of rates in s⁻¹ over one saddle at one site, by harmonic transition-state theory. Each takes its method's energies, and r²SCAN+rVV10's quantum vibrations of the atoms that the zero-point terms cover, with those under 50 cm⁻¹ raised to that. The spread is that of the methods with dispersion. It isn't the whole error, since tunnelling, other paths, anharmonic motion and the other atoms' entropy are left out. None is given where a barrier is too low for the theory, or from a molecule that the method binds by under 3kT. They haven't been checked against measurements, and aren't rates of growth or etching.", "tables": [{"of": "From the gas over the saddle. It's for a free site and an ideal gas at 1 Torr, and holds while adsorbed molecules mostly desorb again. None is given where they would mostly fill the site.", "rates": [{"celsius": 250, "log10_per_second": {"r²SCAN+rVV10": -2.7, "HSE06-D3(BJ)": -4.0, "rev-vdW-DF2": -2.8, "RPBE": -6.6}, "spread_in_decades": 1.3}, {"celsius": 600, "log10_per_second": {"r²SCAN+rVV10": -0.6, "HSE06-D3(BJ)": -1.4, "rev-vdW-DF2": -0.6, "RPBE": -2.9}, "spread_in_decades": 0.8}]}, {"of": "From the adsorbed complex over the saddle. The molecule can desorb instead, so this doesn't rank gases by how readily they react.", "rates": [{"celsius": 25, "log10_per_second": {"r²SCAN+rVV10": -10.0, "HSE06-D3(BJ)": -11.0, "rev-vdW-DF2": -8.9, "RPBE": -9.5}, "spread_in_decades": 2.1}, {"celsius": 250, "log10_per_second": {"r²SCAN+rVV10": -0.3, "HSE06-D3(BJ)": -0.9, "rev-vdW-DF2": 0.3, "RPBE": -0.1}, "spread_in_decades": 1.2}, {"celsius": 600, "log10_per_second": {"r²SCAN+rVV10": 4.8, "HSE06-D3(BJ)": 4.5, "rev-vdW-DF2": 5.2, "RPBE": 5.0}, "spread_in_decades": 0.7}]}, {"of": "Backwards from the path's end over the saddle. ", "rates": [{"celsius": 25, "log10_per_second": {"r²SCAN+rVV10": -13.2, "HSE06-D3(BJ)": -13.5, "rev-vdW-DF2": -10.6, "RPBE": -12.8}, "spread_in_decades": 2.9}, {"celsius": 250, "log10_per_second": {"r²SCAN+rVV10": -2.1, "HSE06-D3(BJ)": -2.3, "rev-vdW-DF2": -0.6, "RPBE": -1.9}, "spread_in_decades": 1.7}, {"celsius": 600, "log10_per_second": {"r²SCAN+rVV10": 3.8, "HSE06-D3(BJ)": 3.7, "rev-vdW-DF2": 4.7, "RPBE": 3.9}, "spread_in_decades": 1.0}]}]}, "notes": ["Where two minima follow each other on the path, the saddle between them wasn't located. They can differ in conformation or in bonding.", "Si71–N70 parted between intermediate 1 and the path's end, along a rough scan that rose by 0.02 eV at most and stayed below the highest saddle."], "states": {"about": "All of these are r²SCAN+rVV10's, unless a key names another method. An atom's number is its place in the cell, and a bonded neighbour is any atom within about 1.3 times the sum of the covalent radii, which at a saddle can be a mere contact. Energies count from the surface before the step, with any arriving gas far away. An imaginary wavenumber is from DFT's curvature along a direction that the optimiser's model gave, so its size is roughly a lower limit. Stiff vibrations are the harmonic ones above 1300 cm⁻¹, of the atoms around the reacting bonds alone. A slab's gap and edges are those of the whole thin slab at its k-points, surface states and underside included, so they aren't the material's own. Where a molecule has no bound empty level, its LUMO is a state of its box. The dipole is the whole cell's, and is positive where its positive end is on top. Bader's charges are from VASP's smooth valence density, in basins that critic2 found, and in tests lay up to 0.23 e from those of our DFT code (about 6% of Si's, and 10% of H's). ", "in_order": [{"state": "the surface before the step", "is": "a minimum", "lengths_Å": {"Si71–N70": 1.72}, "bonded_neighbours_Å": {"N70": "Si71 1.72, Si69 1.74, Si60 1.78", "Si71": "F104 1.59, F103 1.60, N70 1.72, N66 1.73"}, "bader_charges_e": {"N70": -2.32, "Si71": 3.19}, "gap_eV": {"r²SCAN+rVV10": 3.91, "HSE06-D3(BJ)": 4.62}, "band_edges_from_the_vacuum_eV": {"r²SCAN+rVV10": {"highest_filled": -5.0, "lowest_empty": -1.09}, "HSE06-D3(BJ)": {"highest_filled": -5.64, "lowest_empty": -1.02}}, "dipole_e_Å": 0.17}, {"state": "the arriving gas", "is": "a molecule of HF", "lengths_Å": {"F106–H107": 0.92}, "stiff_vibrations_per_cm": [4055], "bonded_neighbours_Å": {"F106": "H107 0.92", "H107": "F106 0.92"}, "bader_charges_e": {"F106": -0.77, "H107": 0.77}, "homo_lumo_gap_eV": {"r²SCAN+rVV10": 9.72, "HSE06-D3(BJ)": 10.73}}, {"state": "the adsorbed complex", "is": "a minimum off the path, the lowest that was found with the gas whole, which may lie at another site", "energy_eV": -0.83, "lengths_Å": {"F106–H107": 1.0, "H107–N72": 1.57, "H107–Si59": 2.55}, "stiff_vibrations_per_cm": [2518], "bonded_neighbours_Å": {"Si59": "N55 1.70, N49 1.72, N50 1.73, N72 1.80", "N72": "H90 1.01, Si69 1.78, Si59 1.80", "F106": "H107 1.00", "H107": "F106 1.00"}, "bader_charges_e": {"Si59": 3.08, "N72": -1.9, "F106": -0.82, "H107": 0.72, "sum over the atoms from the gas": -0.1}, "gap_eV": {"r²SCAN+rVV10": 3.98, "HSE06-D3(BJ)": 4.74}, "dipole_e_Å": -0.01}, {"state": "the path's start", "is": "a minimum", "energy_eV": -0.59, "lengths_Å": {"Si71–F106": 3.61, "N70–H107": 1.69, "F106–H107": 0.97, "Si71–N70": 1.74}}, {"state": "the saddle", "is": "a saddle", "energy_eV": 0.55, "lengths_Å": {"Si71–F106": 2.09, "N70–H107": 1.2, "F106–H107": 1.23, "Si71–N70": 1.83}, "angles_deg": {"H107–F106–Si71": 70, "N70–Si71–F106": 70, "F106–H107–N70": 138, "Si71–N70–H107": 81}, "imaginary_wavenumber_per_cm": 650, "stiff_vibrations_per_cm": [1813], "bonded_neighbours_Å": {"N70": "H107 1.20, Si69 1.79, Si60 1.81, Si71 1.83", "Si71": "F104 1.58, F103 1.61, F106 2.09, N66 1.77, N70 1.83", "F106": "H107 1.23, Si71 2.09", "H107": "N70 1.20, F106 1.23"}, "bader_charges_e": {"N70": -2.2, "Si71": 3.2, "F106": -0.79, "H107": 0.6, "sum over the atoms from the gas": -0.19}, "gap_eV": {"r²SCAN+rVV10": 4.01, "HSE06-D3(BJ)": 4.8}, "dipole_e_Å": -0.16}, {"state": "intermediate 1", "is": "a minimum", "energy_eV": -0.08, "lengths_Å": {"Si71–F106": 1.67, "N70–H107": 1.02, "F106–H107": 1.93, "Si71–N70": 1.99}}, {"state": "the path's end", "is": "a minimum", "energy_eV": -1.07, "lengths_Å": {"Si71–F106": 1.64, "N70–H107": 1.01, "F106–H107": 2.12, "Si71–N70": 3.71}, "stiff_vibrations_per_cm": [3611], "bonded_neighbours_Å": {"N70": "H107 1.01, Si69 1.69, Si60 1.73", "Si71": "F104 1.61, F103 1.62, F106 1.64, N66 1.74, N97 2.04", "F106": "Si71 1.64", "H107": "N70 1.01"}, "bader_charges_e": {"N70": -2.03, "Si71": 3.23, "F106": -0.86, "H107": 0.5, "sum over the atoms from the gas": -0.35}, "gap_eV": {"r²SCAN+rVV10": 3.92, "HSE06-D3(BJ)": 4.62}, "dipole_e_Å": 0.11, "other_bonds_since_the_reactants": "Si71–N97 formed"}]}, "structures": {"about": "Positions in Å of the reacting groups and the atoms that hold them, with the vacuum along +z. The minima and saddles are r²SCAN+rVV10's. The slab is periodic in its plane, so two bonded atoms may be printed a cell apart.", "the path's start": "Si60 4.52 10.65 12.18; N66 2.91 13.51 12.63; Si69 2.20 9.41 12.87; N70 3.25 10.71 13.46; Si71 2.82 12.35 13.89; N97 1.89 15.58 14.05; F103 3.87 12.76 15.01; F104 1.43 12.35 14.66; F106 4.79 9.71 15.37; H107 4.14 10.13 14.78", "the saddle": "Si60 4.56 10.66 12.18; N66 2.88 13.47 12.63; Si69 2.21 9.43 12.81; N70 3.26 10.73 13.44; Si71 2.85 12.42 14.06; N97 1.91 15.61 14.03; F103 4.01 13.16 14.88; F104 1.39 12.61 14.64; F106 3.07 11.12 15.68; H107 3.38 10.55 14.63", "the path's end": "Si60 4.48 10.65 12.26; N66 2.98 13.78 12.73; Si69 2.20 9.32 12.92; N70 3.27 10.50 13.48; Si71 3.10 14.08 14.44; N97 2.04 15.74 13.94; F103 4.18 15.13 15.02; F104 1.84 13.67 15.36; F106 4.02 12.80 14.90; H107 3.32 10.86 14.42"}, "run_times": ["r²SCAN+rVV10 relaxation in VASP, with the learned potential PET-MAD choosing the steps (103 atoms): 862 s on 16 vCPUs (AMD EPYC).", "r²SCAN+rVV10 single point in VASP, after a rough start in RPBE, 18 runs (103 to 107 atoms): 155 to 243 s each on 32 vCPUs (AMD EPYC, Intel Xeon).", "search for the lowest product with the learned potential PET-MAD and D3(BJ), 2 runs (105 to 107 atoms): 610 to 853 s each on 16 vCPUs (AMD EPYC).", "r²SCAN+rVV10 relaxation in VASP, with the learned potential PET-MAD choosing the steps, 13 runs (103 to 107 atoms): 157 to 425 s each on 32 vCPUs (AMD EPYC, Intel Xeon).", "r²SCAN+rVV10 relaxation of a molecule in VASP, with the learned potential PET-MAD choosing the steps (2 atoms): 112 s on 8 vCPUs (AMD EPYC).", "r²SCAN+rVV10 single point of a molecule in VASP, after a rough start in RPBE (2 atoms): 94 s on 8 vCPUs (AMD EPYC).", "relaxations with the learned potential PET-MAD and D3(BJ) (105 atoms): 538 s on 8 vCPUs (AMD EPYC).", "search for the step's paths with the learned potential PET-MAD and D3(BJ) (107 atoms): 3,164 s on 16 vCPUs (AMD EPYC).", "starts for a second search with the learned potential PET-MAD and D3(BJ) (107 atoms): 531 s on 8 vCPUs (AMD EPYC).", "searches for saddles and their ends with a learned potential, and not DFT (107 atoms): 45 s on one shared H100.", "single points on a second search's paths with the learned potential PET-MAD and D3(BJ) (107 atoms): 163 s on 4 vCPUs (AMD EPYC).", "r²SCAN+rVV10 search for saddles and their ends in VASP, with the learned potential PET-MAD choosing the steps (107 atoms): 3,184 s on 32 vCPUs (Intel Xeon).", "first guesses at the step's saddles with the learned potential PET-MAD and D3(BJ) (107 atoms): 329 s on 16 vCPUs (AMD EPYC).", "relaxations with a learned potential, and not DFT (107 atoms): 31 s on one shared H100.", "checks of the proposed structures with the learned potential PET-MAD and D3(BJ) (107 atoms): 34 s on 8 vCPUs (AMD EPYC).", "rev-vdW-DF2 single point in VASP, after a rough start in RPBE, 5 runs (105 to 107 atoms): 112 to 165 s each on 16 vCPUs (AMD EPYC).", "RPBE single point in VASP, after a rough start in RPBE, 5 runs (105 to 107 atoms): 79 to 150 s each on 16 vCPUs (AMD EPYC, Intel Xeon).", "HSE06-D3(BJ) single point in VASP, after a rough start in RPBE, 5 runs (105 to 107 atoms): 186 to 236 s each on 32 vCPUs (AMD EPYC, Intel Xeon).", "rev-vdW-DF2 single point of a molecule in VASP, after a rough start in RPBE (2 atoms): 34 s on 8 vCPUs (AMD EPYC).", "RPBE single point of a molecule in VASP, after a rough start in RPBE (2 atoms): 20 s on 8 vCPUs (AMD EPYC).", "HSE06-D3(BJ) single point of a molecule in VASP, after a rough start in RPBE (2 atoms): 30 s on 8 vCPUs (AMD EPYC).", "r²SCAN+rVV10 force constants by finite differences in VASP, 4 runs (105 to 107 atoms): 1,682 to 3,474 s each on 32 vCPUs (AMD EPYC, Intel Xeon).", "r²SCAN+rVV10 force constants by finite differences in VASP (2 atoms): 263 s on 8 vCPUs (AMD EPYC).", "search for adsorbed complexes with the learned potential PET-MAD and D3(BJ) (107 atoms): 753 s on 16 vCPUs (AMD EPYC)."]}